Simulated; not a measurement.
{"formula": "AuIn2", "space_group": "Fm-3m", "property": "sound speeds, the Debye temperature, and rough estimates of the thermal conductivity", "method": {"name": "Christoffel's equation for sound, starting from the crystal as relaxed in AM05", "program": "VASP 6.6.1", "run_in": "AM05", "by_quantity": ["Debye temperature, longitudinal speed of sound, transverse speed of sound: AM05, from the elastic constants"], "in_general": "The elastic constants, from strained cells in the ground state's own method, give the speeds and the Debye temperature. Cahill's model gives the conductivity of a glass, and Slack's formula a rough one for the crystal, with no scattering calculated and the anharmonicity guessed from Poisson's ratio. In our test on 51 measured crystals, with r²SCAN's elastic constants, Slack's was typically off by a factor of 2.6, either way. The ground state's own program gives the stresses. Our own scripts fit the elastic constants to them, and apply the published formulas."}, "values": {"longitudinal_sound_speed_of_a_polycrystal_in_km/s": 3.06, "shear_sound_speed_of_a_polycrystal_in_km/s": 1.47, "Debye_mean_of_the_sound_speeds_in_km/s": 1.65, "highest_sound_speed_in_any_direction_in_km/s": 3.11, "lowest_sound_speed_in_any_direction_in_km/s": 1.35, "acoustic_impedance_of_a_polycrystal_in_MRayl": 31.0, "Debye_temperature_from_the_elastic_constants_in_K": 172, "least_lattice_thermal_conductivity_at_300_K_by_Cahill's_model_in_W/(m_K)": 0.4, "lattice_thermal_conductivity_at_300_K_by_Slack's_formula_in_W/(m_K)": null}, "structure": {"cell": {"a": 6.54}, "sites": [["Au", "4a", 0, 0, 0], ["In", "8c", 0.25, 0.25, 0.25]], "relaxed_in": "AM05", "starting_structure": "a measured one from the Crystallography Open Database"}, "notes_on_the_results": {"notes": ["Sound, from the elastic constants by VASP's AM05: in a polycrystal 3.06 km/s lengthwise and 1.47 in shear, from a bulk modulus of 65.6 GPa, a shear modulus of 21.9 GPa and a density of 10.13 g/cm³. Its acoustic impedance is 31.0 MRayl.", "The three waves' speeds in km/s are 2.99, 1.55 and 1.55 along a. Over all directions they range from 1.35 to 3.11.", "Debye temperature: 172 K, from a mean speed of 1.65 km/s, which is over the single crystal's directions and weights the slowest waves most.", "Cahill's model gives 0.40 W/(m K) at 300 K for the conductivity that its lattice would have as a glass, which is roughly the least that it could have.", "In AM05 it is a metal, whose electrons carry and scatter heat, so Slack's estimate is left out."]}, "run_times": {"this_calculation": ["The learned potential PET-OMat, finite-difference Hessian to precondition DFT's relaxation, 2 runs (3 atoms): 6 s each on 4 vCPUs (AMD EPYC).", "VASP, AM05 relaxation in a fixed cell for the elastic constants, 2 runs (3 atoms, 16×16×16 k-mesh, 3 steps): 5.2 to 6.0 min each on 16 vCPUs (AMD EPYC).", "Together these used 3.0 vCPU-hours."]}}